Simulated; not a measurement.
{"formula": "ZnMnSe2", "space_group": "P3m1", "property": "relaxed structure and formation energy", "method": {"name": "r²SCAN", "program": "dft", "known_error": "On compounds other than oxides and halides in our tests, it missed measured formation enthalpies by 0.06 eV per atom and volumes by 1.6% on average. Its competing phases and elements may have used one too. Put on one zero, their energies agreed within 0.13 meV per atom in nine of ten, but about one magnetic run in fifty ended in another state."}, "notes": ["A learned potential took the relaxation's first steps, and DFT finished it. No distortion of lower symmetry was looked for, except any that an order of spins or orbitals brings, so the crystal may be unstable against one.", "The hull is built from a list of measured and predicted phases of these elements, in the same method. Most of those were relaxed by a learned potential and then loosely by DFT, which in a few left the potential's cell as it was.", "In our tests the cohesive energies of 22 transition metals missed by 0.4 eV per atom on average, and a compound carries its elements' errors in proportion.", "A label such as Se1 counts that element's sites, in the structure's order.", "The formation energy is relative to hcp Zn, antiferromagnetic δ-Mn (lower in r²SCAN than its usual form) and trigonal Se.", "The relaxed crystal is itself among the listed phases, one from the Materials Project.", "Its gap is called direct or indirect in the zone of the magnetic cell, which is 4 times as large as the crystal's primitive cell and folds its bands.", "r²SCAN can choose the wrong magnetic order, or give one to a crystal that really has none."], "caution": "Some of these results are doubtful; see the notes after them.", "values": {"formation_energy_eV_per_atom": -0.881, "energy_above_hull_meV_per_atom": 15, "cohesive_energy_eV_per_atom": 3.32, "band_gap_eV": 1.88, "gap_is_direct": false, "least_direct_gap_eV": 1.92, "density_g_per_cm3": 4.83, "volume_Å3_per_atom": 23.9, "magnetic_order": "antiferromagnetic", "kind_of_order_is_decided_in_this_method": true, "net_moment_μB_per_formula_unit": 0.0, "dimensions_of_bonding": 3, "is_polar": true, "nearest_neighbours_Å": {"Zn–Se": 2.46, "Mn–Se": 2.51}, "neighbours": {"Zn": "4 Se (1 at 2.46 and 3 at 2.48 Å) [ZnSe₄ tetrahedron]", "Mn": "4 Se (3 at 2.51 and 1 at 2.54 Å) [MnSe₄ tetrahedron]", "Se1": "1 Zn at 2.46 Å and 3 Mn at 2.51 Å", "Se2": "3 Zn at 2.48 Å and 1 Mn at 2.54 Å"}, "lowest_mixture_of_other_formulas": [{"formula": "MnSe", "space_group": "F-43m", "share_of_atoms": 0.5, "formation_energy_eV_per_atom": -0.94, "structure_is_from": "the Materials Project"}, {"formula": "ZnSe", "space_group": "F-43m", "share_of_atoms": 0.5, "formation_energy_eV_per_atom": -0.851, "structure_is_from": "the Materials Project"}], "energy_above_that_mixture_meV_per_atom": 15}, "measured": ["Measured on Zn0.5Mn0.5Se (alloy, wurtzite, P63mc): density 4.7869 g/cm³ (X-ray density, X-ray diffraction)."], "structure": {"cell": {"a": 4.05, "c": 6.728}, "sites": [["Zn", "1a", 0, 0, 0], ["Mn", "1b", "1/3", "2/3", 0.4983], ["Se", "1a", 0, 0, 0.6341], ["Se", "1b", "1/3", "2/3", 0.1205]], "relaxed_in": "r²SCAN", "before_relaxation": {"source": "a calculated one from the Alexandria database", "space_group": "P3m1", "cell": {"a": 4.119, "c": 6.742}, "sites": [["Zn", "1a", 0, 0, 0], ["Mn", "1b", "1/3", "2/3", 0.4976], ["Se", "1a", 0, 0, 0.6307], ["Se", "1b", "1/3", "2/3", 0.1204]]}}, "notes_on_the_results": {"notes": ["Through its 4 Se, Zn shares corners with 6 Zn (Zn–Se–Zn 110°) and 6 Mn. Through its 4 Se, Mn shares corners with 6 Zn and 6 Mn (Mn–Se–Mn 108°).", "The MnSe in the mixture lies 40 meV per atom below its usual form, which is in space group Fm-3m (COD 1541251).", "Another structure of this formula, one from the Materials Project in space group R3m, lies 1 meV per atom below the crystal, which counts as a tie, and has nearly the same volume.", "A non-collinear magnetic order, of which none was calculated, is likely to be lower.", "In its magnetic order, a distortion shifts atoms by up to 0.02 Å, which is averaged out in the structure that is given.", "Without a U, the gap in r²SCAN of a compound with moments on an open d shell can be several times too narrow."]}, "run_times": {"relaxation_and_ground_state": ["The learned potential PET-OMat, first guess at the structure, which DFT may not use (4 atoms): 8 s on 4 vCPUs (Intel Xeon).", "r²SCAN single point, 8 runs (spin-polarised): from 9 s (4 atoms, 144 k-points) to 19 s (4 atoms, 576 k-points) on 4 vCPUs (AMD EPYC), summing to 1.8 min.", "r²SCAN single point, 5 runs (spin-polarised): from 11 s (16 atoms, 60 k-points, light settings) to 35 s (16 atoms, 144 k-points) on 16 vCPUs (AMD EPYC), summing to 88 s.", "r²SCAN relaxation (4 atoms, 240 k-points, spin-polarised, 5 steps): 18 s on 4 vCPUs (AMD EPYC).", "r²SCAN relaxation, 2 runs (spin-polarised): 10 s (8 atoms, 48 k-points, 5 steps) and 18 s (16 atoms, 36 k-points, 4 steps) on 16 vCPUs (AMD EPYC).", "r²SCAN single point with band energies, 2 runs (16 atoms, 144 k-points, spin-polarised): 37 s (bands at 26 k-points) and 83 s (bands at 97 k-points) on 16 vCPUs (AMD EPYC).", "Together these used 72 vCPU-minutes."]}}